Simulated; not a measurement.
{"formula": "Cs3NaW2O8", "space_group": "P-3m1", "property": "spin–orbit splittings at the band edges", "method": {"name": "r²SCAN with spin–orbit coupling", "program": "dft", "known_error": "In our tests on 11 semiconductors with no atom heavier than tellurium, r²SCAN's split-off energies were typically 5% under the measured ones (in Carrier and Wei, arXiv:cond-mat/0403409), while its gaps are usually too narrow, and its spin splittings have had only one test against measurement (Sakano et al., arXiv:1205.3005)."}, "notes": ["The bands, and so the gap, were made self-consistent with spin–orbit coupling, with no atom moved.", "The crystal has an inversion, which with time reversal keeps every level twofold, so no band's spins are split.", "The remaining notes are on the crystal's structure and ground state.", "In a wide-gap oxide of Ti, V, Nb, Ta, Mo or W, the gap in r²SCAN is typically 0 to 15% below the measured edge of absorption, by our tests."], "values": {"r²SCAN_gap_without_the_coupling_eV": 5.71, "r²SCAN_gap_with_the_coupling_eV": 5.7, "valence_top_at": "K", "conduction_bottom_at": "Γ", "valence_spin_splitting_meV": 0, "valence_spin_splitting_coefficient_α_eV_Å": 0, "conduction_spin_splitting_meV": 0, "conduction_spin_splitting_coefficient_α_eV_Å": 0}, "structure": {"cell": {"a": 6.361, "c": 8.253}, "sites": [["Cs", "1a", 0, 0, 0], ["Cs", "2d", "1/3", "2/3", 0.3302], ["Na", "1b", 0, 0, 0.5], ["W", "2d", "1/3", "2/3", 0.7648], ["O", "2d", "1/3", "2/3", 0.9791], ["O", "6i", 0.1812, 0.8188, 0.6892]], "relaxed_in": "r²SCAN", "starting_structure": "a calculated one from the Alexandria database"}, "ground_state": {"method": "r²SCAN", "program": "dft", "energy_above_hull_meV_per_atom": 7, "magnetic_order": "none"}, "notes_on_the_results": {"notes": ["Without the coupling, neither edge is a threefold level that lies clear of the other bands, so no split-off energy is given."]}, "run_times": {"this_property": ["r²SCAN+SOC single point with band energies (14 atoms, 36 k-points, with a search for the band edges over many further k-points): 11 s on 16 vCPUs (Intel Xeon)."]}}